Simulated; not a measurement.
{"material": "amorphous Al₆₉La₂₆Si₅ oxide", "family": "amorphous high-κ oxides", "design": {"base": "Al", "second": "La", "second_percent": 26, "third": "Si", "third_percent": 5, "fourth": null, "fourth_percent": 0, "nitrogen": 0}, "nominal_atomic_percent": {"Al": 27.33, "La": 10.3, "O": 60.4, "Si": 1.98}, "method": "One cell of this glass, which learned potentials quenched from the melt and DFT then relaxed. One cell's values scatter about the glass's. Springs kept the hot anions from pairing. So fast a quench leaves more disorder than a real glass has, and the composition may really crystallise or unmix. VASP then calculated the cells in r²SCAN+rVV10 at one k-point, without spin. A cell counts as relaxed if no force is over 0.15 eV/Å. A learned potential proposes how the ions follow a strain or a field, and directions in which it slides are pinned. That can leave one cell's modulus a fifth too high. The moduli are Voigt's averages, an upper bound. Neighbours are counted within 1.32 times the cation's usual distance to its three nearest anions, and their means are over the cations. The mean bond length averages each kind of bond's median. The formation energy is from the elements' crystals and molecules, whose runs had their own cutoff and k-meshes, with no correction. ε∞ and the Born charges are plain r²SCAN's. The spectrum is VASP's r²SCAN+U, with a U of 3 eV on La's 4f shell, in Dudarev's form. It is of independent electrons on a 2×2×2 mesh, with the empty bands raised by HSE06's shift from r²SCAN+U's levels. Tauc's line is fitted where α is 30,000 to 200,000 per cm, and no gap is given where it ends well below the cells' lowest transitions. The index is at 633 nm, from ε∞ in a finite field, with that spectrum's dispersion.", "check_against_measurements": {"summary": "Against measurements on dense films and bulk glasses of oxides and oxynitrides, this method's mean error, and its root-mean-square error in a change, were: density 1% low and 5% (45 cases); Young's modulus 18% low and 21% (29 cases); index 1% high and 3% (34 cases); dielectric constant κ 3% low and 37% (76 cases); Tauc gap 13% low and 23% (31 cases, and 1 with no value). Over amorphous materials of all sorts, they were 1% high and 2% for 50 bond lengths, and 1% high and 13% for 53 coordination numbers. No formation energy or thermal conductivity was compared. Those cases had no U on La, so the Tauc gap and the index with it haven't been compared with measurements.", "properties": {"density": {"bar": "met", "least_change_taken_as_resolved": "12%"}, "Young's modulus": {"bar": "missed, with an error in a change of 21% (23% among films), against a bar of 11% and 64% for predicting no change", "least_change_taken_as_resolved": "26%"}, "refractive index": {"bar": "missed, with an error in a change of 4.1% among films, against a bar of 3.5% and 19% for predicting no change", "least_change_taken_as_resolved": "7%"}, "dielectric constant κ": {"bar": "missed, with an error in a change of 37% (45% among films), against a bar of 15% and 90% for predicting no change", "least_change_taken_as_resolved": "57%"}, "Tauc gap": {"bar": "missed, with an error in a change of 23%, against a bar of 9% and 39% for predicting no change", "least_change_taken_as_resolved": "26%"}, "mean bond length": {"bar": "missed, with an error in a change of 2.7% among films, against a bar of 2% and 22% for predicting no change", "least_change_taken_as_resolved": "4%"}, "mean coordination number": {"bar": "missed, with an error in a change of 13% (15% among films), against a bar of 10% and 69% for predicting no change", "least_change_taken_as_resolved": "17%"}}}, "atoms_in_the_cell": {"Al": 28, "La": 10, "O": 61, "Si": 2}, "density_g_per_cm3": 4.152, "youngs_modulus_gpa": 120.131, "mean_coordination": 5.1, "mean_bond_length_angstrom": 2.051, "formation_energy_ev_per_atom": -3.362, "static_dielectric_constant": 12.523, "refractive_index": 1.783, "tauc_gap_ev": 5.901, "bulk_modulus_gpa": 98.576, "shear_modulus_gpa": 46.315, "electronic_dielectric_constant": 3.119, "hse06_gap_between_levels_at_gamma_ev": 5.354, "failures": [], "structure_from_the_learned_potential": {"cubic_cell_side_angstrom": 10.838, "positions_angstrom": {"Al": [[10.743, 5.454, 0.941], [5.047, 10.44, 2.877], [5.702, 3.594, 6.671], [0.852, 3.916, 3.384], [10.525, 8.197, 2.36], [5.181, 6.319, 2.167], [8.481, 4.174, 7.241], [4.607, 3.601, 0.72], [1.103, 8.141, 10.014], [2.621, 5.005, 1.868], [1.871, 1.434, 5.392], [2.994, 1.994, 2.339], [2.178, 2.152, 10.045], [9.845, 3.482, 9.549], [7.617, 9.323, 7.759], [2.776, 8.256, 1.873], [7.637, 7.532, 2.633], [1.032, 9.07, 4.568], [9.507, 5.503, 3.778], [1.381, 10.584, 0.747], [7.869, 1.139, 6.01], [8.792, 9.236, 5.014], [5.063, 1.909, 9.24], [3.443, 0.412, 7.781], [2.311, 8.814, 7.331], [0.975, 3.637, 7.617], [7.769, 1.859, 8.615], [4.817, 1.411, 4.967]], "La": [[10.614, 0.406, 7.946], [7.0, 5.501, 10.027], [10.394, 6.778, 7.324], [3.477, 5.509, 9.001], [6.912, 6.574, 5.761], [3.423, 5.486, 5.269], [10.325, 0.934, 3.139], [8.898, 9.933, 0.025], [6.453, 3.737, 3.449], [5.201, 9.052, 10.472]], "O": [[3.897, 9.496, 6.982], [7.394, 8.884, 9.424], [2.075, 7.655, 8.616], [8.871, 8.22, 1.613], [2.199, 9.029, 0.313], [1.902, 5.268, 3.622], [5.768, 4.963, 1.245], [10.748, 9.887, 1.497], [6.057, 2.215, 7.741], [5.148, 6.942, 9.713], [4.075, 9.34, 2.029], [1.086, 10.796, 4.845], [5.019, 5.115, 7.199], [7.22, 4.209, 5.924], [6.576, 1.535, 4.935], [5.332, 5.709, 3.822], [8.142, 5.983, 7.75], [10.558, 9.046, 9.398], [0.728, 6.761, 0.14], [9.577, 6.13, 5.387], [8.929, 0.16, 4.999], [8.723, 2.366, 6.898], [3.726, 3.667, 2.436], [3.273, 2.089, 8.62], [7.858, 0.222, 7.64], [9.523, 4.692, 10.805], [5.249, 3.575, 9.881], [10.187, 4.33, 7.84], [4.665, 0.117, 9.069], [4.529, 7.582, 5.401], [3.414, 2.067, 0.518], [1.4, 8.164, 5.999], [0.987, 4.168, 1.601], [7.531, 8.383, 4.174], [6.349, 8.858, 6.684], [8.469, 1.15, 1.517], [1.867, 10.423, 7.85], [10.405, 6.348, 2.483], [7.991, 3.643, 8.943], [4.705, 3.23, 5.243], [6.249, 10.685, 1.543], [1.91, 4.995, 7.11], [3.467, 1.061, 6.064], [8.98, 8.754, 6.725], [9.432, 1.686, 9.458], [3.451, 6.648, 1.899], [6.051, 2.488, 1.489], [5.122, 10.141, 4.663], [0.925, 3.277, 9.395], [0.941, 2.162, 6.678], [9.988, 3.785, 3.705], [7.874, 5.84, 3.24], [1.701, 2.462, 3.931], [1.69, 0.806, 2.076], [1.154, 0.724, 10.193], [10.188, 8.877, 4.026], [6.819, 1.229, 10.163], [1.484, 8.364, 3.007], [4.268, 1.159, 3.271], [6.214, 7.618, 1.639], [3.172, 4.69, 0.201]], "Si": [[4.969, 9.039, 5.854], [6.924, 1.26, 0.986]]}}, "structure_relaxed_by_dft": {"cubic_cell_side_angstrom": 10.831, "positions_angstrom": {"Al": [[10.73, 5.456, 0.949], [5.06, 10.421, 2.883], [5.697, 3.584, 6.666], [0.851, 3.905, 3.38], [10.528, 8.186, 2.35], [5.173, 6.325, 2.16], [8.478, 4.183, 7.24], [4.609, 3.59, 0.717], [1.112, 8.138, 10.011], [2.614, 4.994, 1.853], [1.872, 1.431, 5.393], [3.006, 1.981, 2.335], [2.185, 2.167, 10.044], [9.833, 3.482, 9.551], [7.611, 9.31, 7.761], [2.776, 8.242, 1.864], [7.634, 7.538, 2.627], [1.035, 9.061, 4.56], [9.491, 5.49, 3.781], [1.391, 10.585, 0.732], [7.872, 1.144, 6.009], [8.795, 9.237, 5.006], [5.055, 1.912, 9.238], [3.432, 0.422, 7.778], [2.303, 8.809, 7.328], [0.97, 3.643, 7.618], [7.759, 1.855, 8.613], [4.82, 1.398, 4.964]], "La": [[10.597, 0.417, 7.925], [6.986, 5.498, 10.017], [10.404, 6.776, 7.317], [3.482, 5.506, 8.994], [6.905, 6.567, 5.759], [3.413, 5.465, 5.265], [10.325, 0.928, 3.128], [8.903, 9.923, 0.009], [6.431, 3.742, 3.443], [5.175, 9.075, 10.476]], "O": [[3.891, 9.496, 6.992], [7.38, 8.89, 9.431], [2.076, 7.642, 8.614], [8.876, 8.212, 1.604], [2.22, 9.029, 0.302], [1.903, 5.259, 3.61], [5.752, 4.961, 1.243], [10.76, 9.867, 1.475], [6.052, 2.207, 7.738], [5.12, 6.951, 9.73], [4.078, 9.32, 2.044], [1.092, 10.784, 4.853], [5.02, 5.109, 7.196], [7.216, 4.201, 5.927], [6.579, 1.533, 4.935], [5.318, 5.714, 3.818], [8.125, 5.982, 7.761], [10.555, 9.02, 9.365], [0.732, 6.778, 0.174], [9.553, 6.104, 5.394], [8.941, 0.168, 5.01], [8.72, 2.369, 6.907], [3.722, 3.656, 2.423], [3.27, 2.107, 8.61], [7.853, 0.219, 7.638], [9.512, 4.71, 10.793], [5.258, 3.581, 9.871], [10.179, 4.338, 7.844], [4.648, 0.125, 9.068], [4.509, 7.576, 5.404], [3.446, 2.037, 0.507], [1.386, 8.152, 5.999], [0.974, 4.158, 1.596], [7.527, 8.391, 4.167], [6.343, 8.85, 6.685], [8.471, 1.149, 1.514], [1.856, 10.421, 7.836], [10.393, 6.338, 2.495], [7.986, 3.639, 8.938], [4.701, 3.224, 5.236], [6.249, 10.674, 1.543], [1.898, 5.013, 7.116], [3.469, 1.067, 6.065], [8.975, 8.75, 6.72], [9.423, 1.682, 9.46], [3.445, 6.631, 1.872], [6.052, 2.491, 1.486], [5.116, 10.142, 4.675], [0.92, 3.281, 9.392], [0.943, 2.171, 6.677], [9.977, 3.774, 3.699], [7.861, 5.841, 3.237], [1.702, 2.455, 3.932], [1.685, 0.82, 2.061], [1.168, 0.732, 10.17], [10.185, 8.882, 4.009], [6.814, 1.23, 10.155], [1.485, 8.352, 2.997], [4.278, 1.15, 3.267], [6.214, 7.612, 1.634], [3.152, 4.647, 0.183]], "Si": [[4.959, 9.03, 5.861], [6.924, 1.255, 0.986]]}}, "run_times": ["melt and quench on the learned potential PET-MAD-S 1.6 (with VASP's single points, to correct its pressure), 6 runs (101 atoms): 7,630 to 7,749 s each on 4 vCPUs (AMD EPYC).", "r²SCAN+rVV10 relaxation in VASP, 6 runs (101 atoms): 283 to 1,018 s each on 16 vCPUs (AMD EPYC, Intel Xeon).", "r²SCAN response to a field in VASP, 4 runs (101 atoms): 1,246 to 2,435 s each on 16 vCPUs (AMD EPYC, Intel Xeon).", "r²SCAN+rVV10 force constants in VASP, 4 runs (101 atoms): 632 to 1,059 s each on 16 vCPUs (AMD EPYC, Intel Xeon).", "r²SCAN+rVV10 elastic constants in VASP, 6 runs (101 atoms): 897 to 1,578 s each on 16 vCPUs (AMD EPYC, Intel Xeon).", "HSE06 levels in VASP, 4 runs (101 atoms): 150 to 358 s each on 16 vCPUs (AMD EPYC, Intel Xeon).", "r²SCAN+U levels in VASP, 4 runs (101 atoms): 184 to 248 s each on 4 vCPUs (AMD EPYC).", "r²SCAN+U optical spectrum in VASP, 4 runs (101 atoms): 646 to 926 s each on 16 vCPUs (AMD EPYC, Intel Xeon)."]}